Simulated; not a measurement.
{"formula": "BaRhCuSb2", "space_group": "P4/nmm", "property": "orbital make-up of the electronic states", "method": {"name": "r²SCAN, with Löwdin's projections of the states", "program": "our DFT code", "known_error": "In our tests on 61 crystals, our DFT code and VASP agreed within 0.05 eV on a centre and 1 point on a share nine times in ten, but another choice of orbitals often changes a share by 10 to 60% of itself, and typically moves a centre by 0.1 eV, or by 0.3 for an early metal's d and 0.7 for a metal's p."}, "notes": ["Our DFT code projects the states on free atoms' orbitals, made orthogonal by Löwdin's method, and our own script averages over energy, so counts and shares are approximate.", "A shell's centre is the mean energy of the middle 80% of its filled states, over all its element's atoms, and its marks are the means around their 10% and 90% points. Its count includes its share of the bonds, so a formally empty shell has one too.", "Energies are from the Fermi level, and states are counted down to −12 eV, or −17 for Ba 5p, Sb 5s and Sb 5p. A shell may have gaps between its marks, so its centre is a mean and needn't be a level. Weight in a distant band can pull a mark far out, and the centre too.", "Densities of states are of both spins, and are converged to about 5%, except beside narrow peaks and in dips. Those at the Fermi level are averaged over about 0.1 eV, so beside a steep edge they take in its tail.", "The rest of the states lies in shells that aren't named, such as most elements' outer s, or in no orbital, as between the atoms. Most metals' empty p shells aren't projected on, so their neighbours' counts and shares take in part of that weight.", "The empty d shell of Ba is projected on for the shares, and not for the counts.", "The d shell of Ba is wide enough to take in part of the neighbours' states, so its weight at the Fermi level can be too high.", "These states are calculated without spin–orbit coupling, which would split Ba 5p and Sb 5p."], "values": {"filled_shells": {"Ba 5p": {"electrons_per_atom": 6.0, "centre_eV": -13.35, "lower_mark_eV": -13.5, "upper_mark_eV": -12.3}, "Rh 4d": {"electrons_per_atom": 8.5, "centre_eV": -2.44, "lower_mark_eV": -4.3, "upper_mark_eV": -1.0}, "Cu 3d": {"electrons_per_atom": 9.8, "centre_eV": -2.78, "lower_mark_eV": -3.5, "upper_mark_eV": -1.9}, "Sb 5s": {"electrons_per_atom": 1.7, "centre_eV": -9.58, "lower_mark_eV": -11.1, "upper_mark_eV": -5.4}, "Sb 5p": {"electrons_per_atom": 3.8, "centre_eV": -3.04, "lower_mark_eV": -5.5, "upper_mark_eV": -0.6}}, "states_at_the_fermi_level_per_eV_per_atom": 0.45, "mean_states_per_eV_per_atom_in_ranges_from_the_fermi_level": {"−1.5 to 0 eV": 0.66, "−0.3 to 0 eV": 0.45, "0 to 0.3 eV": 0.42, "0 to 1.5 eV": 0.31}, "shares_at_the_fermi_level_percent": {"Sb 5p": 41, "Rh 4d": 28, "Ba 5d": 13, "Cu 3d": 6, "Sb 5s": 5, "the rest": 7}, "states_at_the_fermi_level_per_eV_per_atom_of_its_element": {"Ba 5d": 0.28, "Rh 4d": 0.63, "Cu 3d": 0.13, "Sb 5s": 0.057, "Sb 5p": 0.46}}, "structure": {"origin_choice": 2, "cell": {"a": 4.7, "c": 10.638}, "sites": [["Ba", "2c", 0.25, 0.25, 0.2414], ["Rh", "2c", 0.25, 0.25, 0.6151], ["Cu", "2a", 0.75, 0.25, 0], ["Sb", "2b", 0.75, 0.25, 0.5], ["Sb", "2c", 0.25, 0.25, 0.8689]], "relaxed_in": "r²SCAN", "starting_structure": "a calculated one from the Open Quantum Materials Database"}, "ground_state": {"method": "r²SCAN", "program": "our DFT code", "energy_above_hull_meV_per_atom": 24, "magnetic_order": "none"}, "notes_on_the_results": {"notes": ["Within 1.5 eV of the Fermi level the density of states, per eV and atom and averaged over about 0.1 eV, is highest (0.89) at −1.25 eV. Within 1.5 eV of the Fermi level it is lowest (0.18) at +1.05 eV."]}, "run_times": {"this_property": ["Our DFT code, r²SCAN single point with density of states, 2 runs (10 atoms, 256 k-points, 1,372-point k-mesh for the density of states): 22 to 27 s each on 16 vCPUs (AMD EPYC).", "Of these, the runs added for the analysis of the shells (methods run: r²SCAN) used 7.2 vCPU-minutes.", "Of these, the runs added for the analysis of the Fermi level (methods run: r²SCAN) used 5.9 vCPU-minutes.", "A calculation may also rest on runs that weren't added for it."]}}